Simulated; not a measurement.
{"formula": "Pa3TeBr7", "space_group": "P3m1", "property": "a calculation that gave no result", "of": {"calculation": "a fit to the energies of spin orders", "settings": {"transition": "Curie"}}, "method": {"name": "a fit to the energies of spin orders, for the crystal as relaxed in r²SCAN+rVV10", "program": "The DFT code for the ground state"}, "notes": ["The remaining notes are on the crystal's structure and ground state.", "Few compounds of Pa have been made, so a missing competing phase is likelier than usual.", "A partly filled 5f shell has several states in r²SCAN, and a calculation can end in one that is up to 0.1 eV per atom above the lowest, with another gap and another ranking of the magnetic orders.", "r²SCAN puts the filled 5f levels of protactinium too high and the empty ones too low, so the real gap may be much wider than r²SCAN's, as it was by 1.5 to 2 eV in our tests of three dioxides.", "With spin–orbit coupling a gap in r²SCAN+rVV10 is usually too narrow, so it needn't be nearer the real one than the gap without.", "r²SCAN+rVV10 can choose the wrong magnetic order, or give one to a crystal that really has none."], "caution": "The crystal's structure or ground state is in some doubt; see the notes after the results.", "structure": {"cell": {"a": 7.812, "c": 6.828}, "sites": [["Pa", "3d", 0.1696, 0.8304, 0], ["Te", "1a", 0, 0, 0.2921], ["Br", "1b", "1/3", "2/3", 0.7052], ["Br", "3d", 0.5059, 0.4941, 0.256], ["Br", "3d", 0.8266, 0.1734, 0.7483]], "relaxed_in": "r²SCAN+rVV10", "starting_structure": "a calculated one from the Alexandria database"}, "ground_state": {"method": "r²SCAN+rVV10", "program": "dft", "energy_above_hull_meV_per_atom": 85, "magnetic_order": "ferromagnetic", "kind_of_order_is_decided_in_this_method": false}, "notes_on_the_results": {"notes": ["The calculation in r²SCAN+rVV10 gave no ordering temperature. The couplings were to be fitted to the energies of collinear orders. 11 runs were made, in cells of up to 22 atoms, of which 3 are left out, for moments that changed their sizes or directions. The k-meshes have 36 to 80 points. That leaves too few to fix the couplings, so there are no values. Spins that turn over or change size with their order don't follow a Heisenberg model.", "The remaining notes are on the crystal's structure and ground state.", "The ground state's moments on protactinium are the spins alone, without the orbital moments that spin–orbit coupling brings. The real moments on protactinium, and their order, may be quite different, or they may vanish.", "The magnetic order is undecided, since the lowest states are too close to rank with confidence."]}, "run_times": {"this_calculation": ["r²SCAN+rVV10 single point, 10 runs (spin-polarised): from 18 s to 84 s (both of those: 22 atoms, 36 k-points) on 16 vCPUs, summing to 6.9 min.", "r²SCAN+rVV10 single point (11 atoms, 80 k-points, spin-polarised): 61 s on 4 vCPUs (Intel Xeon).", "Together these used 1.9 vCPU-hours."]}}